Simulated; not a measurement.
{"formula": "Ba5Au2N2", "space_group": "C2/m", "property": "band gap", "method": {"name": "HSE06, without phonons or spin–orbit coupling, but for the values that name the coupling", "program": "dft", "known_error": "In our tests HSE06 closed several narrow gaps, of up to 0.3 eV, and an optical one of 0.75 eV. A zero can also be false where the real crystal has a lower symmetry."}, "notes": ["The calculation keeps the crystal's symmetry, so it could miss a gap that needs orbitals or charges to order, or atoms to pair."], "values": {"band_gap_eV": 0.0, "band_gap_with_spin_orbit_eV": 0.0}, "structure": {"cell": {"a": 17.166, "b": 4.614, "c": 7.659, "beta": 95.3}, "sites": [["Ba", "2a", 0, 0, 0], ["Ba", "4i", 0.1218, 0, 0.6035], ["Ba", "4i", 0.3193, 0, 0.9144], ["Au", "4i", 0.479, 0, 0.6729], ["N", "4i", 0.1582, 0, 0.9158]], "relaxed_in": "r²SCAN+rVV10", "starting_structure": "a calculated one from the Alexandria database"}, "ground_state": {"method": "r²SCAN+rVV10", "program": "dft", "energy_above_hull_meV_per_atom": 60, "band_gap_eV": 0.0, "band_gap_with_spin_orbit_eV": 0.0, "magnetic_order": "none"}, "notes_on_the_results": {"notes": ["The valence and conduction bands overlap, by at least 0.68 eV.", "When HSE06 is made self-consistent with spin–orbit coupling, any gap is still under 0.05 eV."]}, "run_times": {"this_property": ["HSE06 single point with band energies (9 atoms, 64 k-points, bands at 7 k-points): 23 s on 16 vCPUs (AMD EPYC).", "HSE06+SOC single point with band energies (9 atoms, 64 k-points, bands at 2 k-points): 1.8 min on 32 vCPUs (AMD EPYC).", "Together these used 63 vCPU-minutes."]}}